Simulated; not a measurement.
{"formula": "CsTl3Se2", "space_group": "C2/m", "property": "band gap", "method": {"name": "HSE06, without phonons or spin–orbit coupling, but for the values that name the coupling", "program": "dft", "known_error": "In our tests on 150 semiconductors to which it gave 1 to 4 eV, HSE06 missed the measured gap by 0.3 eV on average, and was up to about 1 eV too narrow in ionic ones."}, "notes": ["HSE06's band edges were sought on its k-mesh, at points where the ground state's bands lie at or near their edges, and where its own levels pointed to a narrower gap. So a place that symmetry doesn't fix is usually taken from those bands, and is only rough.", "The change that spin–orbit coupling makes to the gap is from HSE06 made self-consistent with it.", "In our tests on 16 gaps under 4 eV, HSE06 with the coupling was 0.2 eV narrower than measured on average, and it can be 1 eV narrower in an ionic crystal.", "Coordinates of k are in the reciprocal axes of the conventional cell."], "values": {"band_gap_eV": 1.02, "gap_type": "indirect", "valence_top_at": "zone-boundary point k = (0, 0, 0.5)", "conduction_bottom_at": "zone-boundary point k = (0.5, 0.5, 0)", "least_direct_gap_eV": 1.61, "least_direct_gap_at": "near k = (0.99, 0, −0.08)", "band_gap_with_spin_orbit_eV": 0.97, "least_direct_gap_with_spin_orbit_eV": 1.47}, "structure": {"cell": {"a": 19.009, "b": 4.328, "c": 10.511, "beta": 105.28}, "sites": [["Cs", "4i", 0.0964, 0, 0.1481], ["Tl", "4i", 0.0607, 0, 0.658], ["Tl", "4i", 0.2863, 0, 0.1165], ["Tl", "4i", 0.3409, 0, 0.5024], ["Se", "4i", 0.2368, 0, 0.6826], ["Se", "4i", 0.4391, 0, 0.1483]], "relaxed_in": "r²SCAN+rVV10", "starting_structure": "a calculated one from the Alexandria database"}, "ground_state": {"method": "r²SCAN+rVV10", "program": "dft", "energy_above_hull_meV_per_atom": 13, "band_gap_eV": 0.86, "band_gap_with_spin_orbit_eV": 0.81, "magnetic_order": "none"}, "run_times": {"this_property": ["HSE06 single point with band energies (12 atoms, 60 k-points, bands at 7 k-points): 26 s on 32 vCPUs (Intel Xeon).", "HSE06 single point with band energies (12 atoms, 10 k-points, bands at 3 k-points): 14 s on 16 vCPUs (Intel Xeon).", "HSE06+SOC single point with band energies (12 atoms, 10 k-points, bands at 3 k-points): 1.9 min on 32 vCPUs (Intel Xeon).", "Together these used 77 vCPU-minutes."]}}